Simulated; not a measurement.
{"formula": "SnO2", "space_group": "P4_2/mnm", "property": "sound speeds, the Debye temperature, and rough estimates of the thermal conductivity", "method": {"name": "Christoffel's equation for sound, starting from the crystal as relaxed in optB86b-vdW", "program": "VASP 6.6.1", "run_in": "optB86b-vdW", "by_quantity": ["Debye temperature, longitudinal speed of sound, transverse speed of sound: optB86b-vdW, from the elastic constants"], "in_general": "The elastic constants, from strained cells in the ground state's own method, give the speeds and the Debye temperature. Cahill's model gives the conductivity of a glass, and Slack's formula a rough one for the crystal, with no scattering calculated and the anharmonicity guessed from Poisson's ratio. In our test on 51 measured crystals, with r²SCAN's elastic constants, Slack's was typically off by a factor of 2.6, either way. The ground state's own program gives the stresses. Our own scripts fit the elastic constants to them, and apply the published formulas."}, "structure": {"cell": {"a": 4.787, "c": 3.229}, "sites": [["Sn", "2a", 0, 0, 0], ["O", "4f", 0.3062, 0.3062, 0]], "relaxed_in": "optB86b-vdW", "starting_structure": "a measured one from the Crystallography Open Database"}, "values": {"longitudinal_sound_speed_of_a_polycrystal_in_km/s": 6.66, "shear_sound_speed_of_a_polycrystal_in_km/s": 3.57, "Debye_mean_of_the_sound_speeds_in_km/s": 3.87, "highest_sound_speed_in_any_direction_in_km/s": 7.6, "lowest_sound_speed_in_any_direction_in_km/s": 2.18, "acoustic_impedance_of_a_polycrystal_in_MRayl": 45.1, "Debye_temperature_from_the_elastic_constants_in_K": 499, "least_lattice_thermal_conductivity_at_300_K_by_Cahill's_model_in_W/(m_K)": 1.19, "lattice_thermal_conductivity_at_300_K_by_Slack's_formula_in_W/(m_K)": 14.5}, "notes_on_the_results": {"notes": ["Sound, from the elastic constants by VASP's optB86b-vdW: in a polycrystal 6.66 km/s lengthwise and 3.57 in shear, from a bulk modulus of 185 GPa, a shear modulus of 86.1 GPa and a density of 6.77 g/cm³. Its acoustic impedance is 45.1 MRayl.", "The three waves' speeds in km/s are 5.74, 5.29 and 3.61 along a; 7.60, 3.61 and 3.61 along c. Over all directions they range from 2.18 to 7.60.", "Debye temperature: 499 K, from a mean speed of 3.87 km/s, which is over the single crystal's directions and weights the slowest waves most.", "Cahill's model gives 1.19 W/(m K) at 300 K for the conductivity that its lattice would have as a glass, which is roughly the least that it could have.", "Slack's formula gives 15 W/(m K) at 300 K, for 6 atoms in the primitive cell and a Grüneisen parameter of 1.76, which is only guessed from Poisson's ratio, 0.30. No scattering of phonons was calculated."]}, "run_times": {"this_calculation": ["The learned potential PET-OMat, finite-difference Hessian to precondition DFT's relaxation, 4 runs (6 atoms): 9 s each on 4 vCPUs (AMD EPYC), summing to 36 s.", "VASP, optB86b-vdW relaxation in a fixed cell for the elastic constants, 4 runs (6 atoms, 648 k-points): from 1.7 min (2 steps) to 5.8 min (5 steps) on 16 vCPUs, summing to 14 min.", "Together these used 3.8 vCPU-hours."]}}